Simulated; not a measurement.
{"formula": "ScHf3Ga12", "space_group": "P4mm", "property": "orbital make-up of the electronic states", "method": {"name": "r²SCAN, with Löwdin's projections of the states", "program": "our DFT code", "known_error": "In our tests on 61 crystals, our DFT code and VASP agreed within 0.05 eV on a centre and 1 point on a share nine times in ten, but another choice of orbitals often changes a share by 10 to 60% of itself, and typically moves a centre by 0.1 eV, or by 0.3 for an early metal's d and 0.7 for a metal's p."}, "notes": ["Our DFT code projects the states on free atoms' orbitals, made orthogonal by Löwdin's method, and our own script averages over energy, so counts and shares are approximate.", "A shell's centre is the mean energy of the middle 80% of its filled states, over all its element's atoms, and its marks are the means around their 10% and 90% points. Its count includes its share of the bonds, so a formally empty shell has one too.", "Energies are from the Fermi level, and states are counted down to −17 eV. A shell may have gaps between its marks, so its centre is a mean and needn't be a level. Weight in a distant band can pull a mark far out, and the centre too.", "Densities of states are of both spins, and are converged to about 5%, except beside narrow peaks and in dips. Those at the Fermi level are averaged over about 0.1 eV, so beside a steep edge they take in its tail.", "The rest of the states lies in shells that aren't named, such as most elements' outer s, or in no orbital, as between the atoms. Most metals' empty p shells aren't projected on, so their neighbours' counts and shares take in part of that weight.", "The d shell of Sc is wide enough to take in part of the neighbours' states, so its weight in the filled states and at the Fermi level can be too high.", "These states are calculated without spin–orbit coupling, which would split Hf 5d."], "structure": {"cell": {"a": 3.936, "c": 17.323}, "sites": [["Sc", "1a", 0, 0, 0], ["Hf", "1a", 0, 0, 0.2383], ["Hf", "1b", 0.5, 0.5, 0.5004], ["Hf", "1b", 0.5, 0.5, 0.7357], ["Ga", "1a", 0, 0, 0.4958], ["Ga", "1a", 0, 0, 0.7463], ["Ga", "1b", 0.5, 0.5, 0.2409], ["Ga", "1b", 0.5, 0.5, 0.9978], ["Ga", "2c", 0.5, 0, 0.1186], ["Ga", "2c", 0.5, 0, 0.3685], ["Ga", "2c", 0.5, 0, 0.6188], ["Ga", "2c", 0.5, 0, 0.8695]], "relaxed_in": "r²SCAN", "starting_structure": "a calculated one from the Materials Project"}, "values": {"filled_shells": {"Sc 3d": {"electrons_per_atom": 2.1, "centre_eV": -2.13, "lower_mark_eV": -6.2, "upper_mark_eV": -0.4}, "Hf 5d": {"electrons_per_atom": 3.4, "centre_eV": -2.8, "lower_mark_eV": -7.0, "upper_mark_eV": -0.7}, "Ga 4s": {"electrons_per_atom": 1.0, "centre_eV": -6.58, "lower_mark_eV": -10.4, "upper_mark_eV": -2.3}, "Ga 4p": {"electrons_per_atom": 2.0, "centre_eV": -4.02, "lower_mark_eV": -9.0, "upper_mark_eV": -1.1}}, "states_at_the_fermi_level_per_eV_per_atom": 0.21, "mean_states_per_eV_per_atom_in_ranges_from_the_fermi_level": {"−1.5 to 0 eV": 0.37, "−0.3 to 0 eV": 0.23, "0 to 0.3 eV": 0.22, "0 to 1.5 eV": 0.35}, "shares_at_the_fermi_level_percent": {"Ga 4p": 39, "Hf 5d": 34, "Ga 4s": 13, "Sc 3d": 11, "the rest": 4}, "states_at_the_fermi_level_per_eV_per_atom_of_its_element": {"Sc 3d": 0.38, "Hf 5d": 0.38, "Ga 4s": 0.036, "Ga 4p": 0.11}}, "ground_state": {"method": "r²SCAN", "program": "our DFT code", "energy_above_hull_meV_per_atom": 4, "magnetic_order": "none"}, "notes_on_the_results": {"notes": ["Within 1.5 eV of the Fermi level the density of states, per eV and atom and averaged over about 0.1 eV, is highest (0.55) at the lower end of that range. Within 1.5 eV of the Fermi level it is lowest (0.21) at the Fermi level."]}, "run_times": {"this_property": ["Our DFT code, r²SCAN single point with density of states (16 atoms, 243 k-points, 1,156-point k-mesh for the density of states): 69 s on 16 vCPUs (AMD EPYC)."]}}